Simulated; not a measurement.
{"formula": "MgMnTaO6", "space_group": "P4_2nm", "property": "Bader charges", "method": {"name": "r²SCAN+U (U = 1.7 eV on Mn), with Bader's analysis of the density", "program": "our DFT code", "known_error": "In our tests on over 100 crystals, our DFT code's and VASP's mean charges of an element differed by 0.01 e in the median, and by about 0.3 e at most, in perchlorates, where our DFT code's match a calculation with all the electrons."}, "notes": ["Sites are numbered by element in the order of the structure's list, and are given only where an element's atoms differ by 0.05 e or more.", "A Bader charge is not an oxidation state: in a salt it's usually smaller, and in an alloy it also counts how the atoms share the space.", "Our own script averages the atoms' charges, and gives any maximum of the density on a bond between two like atoms of a non-metal or metalloid to those atoms.", "Electrons between the atoms, as in an electride, count as an atom's unless the density has a maximum there.", "The values leave out spin–orbit coupling.", "The remaining notes are on the crystal's structure and ground state.", "r²SCAN+U can choose the wrong magnetic order, or give one to a crystal that really has none."], "caution": "The crystal's structure or ground state is in some doubt; see the notes after the results.", "values": {"mean_charges_e": {"Mg": 1.77, "Mn": 2.09, "Ta": 3.03, "O": -1.15}, "charges_of_unlike_sites_e": {"O1": -1.2, "O2": -1.17, "O3": -1.08}, "mean_basin_volumes_Å3": {"Mg": 4.6, "Mn": 6.5, "Ta": 9.0, "O": 12.6}}, "structure": {"cell": {"a": 4.602, "c": 9.025}, "sites": [["Mg", "2a", 0, 0, 0], ["Mn", "2a", 0, 0, 0.331], ["Ta", "2a", 0, 0, 0.6588], ["O", "4c", 0.1891, 0.1891, 0.4909], ["O", "4c", 0.1993, 0.1993, 0.1795], ["O", "4c", 0.2127, 0.2127, 0.8223]], "relaxed_in": "r²SCAN+U (U = 1.7 eV on Mn)", "starting_structure": "a calculated one from the Alexandria database"}, "ground_state": {"method": "r²SCAN+U", "program": "our DFT code", "energy_above_hull_meV_per_atom": 144, "magnetic_order": "ferromagnetic", "kind_of_order_is_decided_in_this_method": false}, "notes_on_the_results": {"notes": ["The remaining notes are on the crystal's structure and ground state.", "The magnetic order is undecided, since the lowest states are too close to rank with confidence.", "The crystal comes out as a metal with its U, which suits insulators: a U favours moments, and an order of charges or orbitals that would open a gap can be missed."]}, "run_times": {"this_property": ["Our DFT code, r²SCAN+U single point with Bader charges (18 atoms, 512 k-points, spin-polarised): 47 s on 16 vCPUs (AMD EPYC)."]}}